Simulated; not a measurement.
{"formula": "Na2LiCeI6", "space_group": "R3", "property": "magnetic ground state among collinear orders", "method": {"name": "r²SCAN+U (U = 1 eV on Ce)", "program": "dft", "known_error": "On oxides and halides of Ce and uranium we have tested it on only two measured magnets, which are too few to give its error."}, "notes": ["The moments are spins alone, and a site's is that within a sphere whose radius is about 0.4 of its atom's shortest bond.", "The values with spin–orbit coupling rest on a further run, with no atom moved and the spins started along c. All the others leave it out. A small change in Ce's spin doesn't show that the coupling matters little.", "The electrons with a U may settle in several states, and this is the lowest that a search found in this cell. The moment on Ce is the spin alone, without the orbital moment, which opposes the spin and is usually larger.", "In our tests on UO₂, CeO₂ and CeF₃, the gap in r²SCAN+U was about 1 to 3 eV too narrow (against the measured gaps in Chen and Kaltsoyannis, J. Phys. Chem. C 126, 11426, 2022; Lukens et al., Chemical Science, 2023; and Itoh et al., Journal of Luminescence, 2009)."], "caution": "Some of these results are doubtful; see the notes after them.", "structure": {"cell": {"a": 7.891, "c": 21.553}, "sites": [["Na", "3a", 0, 0, 0], ["Na", "3a", 0, 0, 0.4969], ["Li", "3a", 0, 0, 0.1933], ["Ce", "3a", 0, 0, 0.6866], ["I", "9b", 0.0256, 0.6858, 0.2629], ["I", "9b", 0.0336, 0.3484, 0.7664]], "relaxed_in": "r²SCAN+U (U = 1 eV on Ce)", "starting_structure": "a calculated one from the Alexandria database"}, "values": {"magnetic_order": "ferromagnetic", "kind_of_order_is_decided_in_this_method": false, "net_moment_μB_per_formula_unit": 1.0, "magnetisation_T": 0.03, "site_moments_μB": {"Ce": 1.03}, "with_spin_orbit": {"sizes_of_spin_moments_μB": {"Ce": 1.02}, "net_spin_moment_μB_per_formula_unit": 0.99}, "without_it_on_the_same_k_points": {"sizes_of_spin_moments_μB": {"Ce": 1.03}, "net_spin_moment_μB_per_formula_unit": 1.0}}, "ground_state": {"method": "r²SCAN+U", "program": "dft", "energy_above_hull_meV_per_atom": 24}, "notes_on_the_results": {"notes": ["A run with spin–orbit coupling can settle in several states, so it was started both afresh and from the saved density of a run without the coupling. The start from the density gives the values with the coupling, since it ended 345 meV per Ce atom below the fresh start, which had a gap of 0.95 eV. These starts can't rule out a still lower state. Each run that read the density was on the DFT code, and its time includes a repeat of the run that saved it.", "The competing phase LiI in space group P6_3mc has its ions in tetrahedra, and isn't the usual form, which is rock salt.", "The magnetic order is undecided, since the lowest states are too close to rank with confidence. One of them has opposed spins and no net moment, and the values are for another. The spins lie 7.9 Å or more apart and hardly couple, so they would be paramagnetic at all but the lowest temperatures.", "This is the lowest state found from five collinear starts. With the full k-points, and relaxed only where that promised a gain, the best other state, in which the share of Ce–Ce pairs that are opposed is none at 7.89 Å and all at 8.51 Å, lies within 0.1 meV per Ce of it."]}}